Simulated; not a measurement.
{"subject": "Diffusion of one Cr adatom at an A step (with a square microfacet) of Ru(0001)", "series": ["Adatoms at an A step (with a square microfacet) of Ru(0001), in which the adatom changes", "Cr adatoms at an A step (with a square microfacet) of metals' close-packed faces, in which the substrate's metal changes"], "substrate": "The cell has Ru₁₀₈ and one adatom, in 8.07 × 19.12 Å at 90°, and is 24.5 Å high. It was cut from the hcp crystal (a = 2.691 Å in PBEsol, and r²SCAN+rVV10's c/a of 1.577), with close-packed rows along x, and its lowest 54 atoms are held. The slab is the vicinal (1 0 -1 8) face, whose straight steps have no kinks and lie only four or five rows apart. The clean slab was relaxed in each semilocal method, also from one random shake, which found nothing lower by over 0.02 eV. No other reconstruction was tried, whatever the real face does.", "method": {"PBEsol": "Plane-wave PAW in the DFT code, with a cutoff of 420 eV (the middle of a smooth one), 4 × 2 k-points shifted off Γ, Gaussian smearing of 0.15 eV extrapolated to zero, and a dipole correction. Spin is collinear, with a free moment. Each site and saddle is converged to 0.03 eV/Å on DFT's own forces, and each saddle's DFT curvature along its path is negative or nearly zero, unless a doubt says otherwise. Forces had an SCF tolerance of 1e-6 eV an atom, which is looser than the default. Each energy had the default, and the program's search for lower electronic states. In a magnetic slab that search keeps the order of the slab's moments.", "r²SCAN+rVV10": "Converged in the same way at its own lattice constant (+0.2%), with a cutoff of 510 eV. Its points began at PBEsol's, and it had no search of its own for other sites or paths.", "RPBE": "Converged in the same way at its own lattice constant (+1.6%), with a cutoff of 420 eV. Its points began at PBEsol's, and it had no search of its own for other sites or paths.", "search": "The learned potential PET-OMat-S v1.0.0, corrected to this case's 56 PBEsol points, proposed the structures. From 18 unlike places it found 5 sites and traced 3 paths between sites, and 2 exchanges with one surface atom, of which DFT followed the lowest if it came within about 0.6 eV of the hops. Every energy here is DFT's, but which sites a saddle joins, and the stability of each point in other directions, rest on that corrected potential.", "left_out": "The energies have no zero-point or thermal part, and no spin–orbit coupling. The cell is neutral, and the surface has no defects but those named."}, "known_errors": ["Against 5 measured barriers along steps, r²SCAN+rVV10's median error is 35% (0.27 eV), and against 10 measured Ehrlich–Schwoebel barriers it is 0.15 eV (120% of their mean size), with 0.68 eV the worst. PBEsol's are 39% and 136%, and RPBE's 30% and 98%. Always guessing the median measured value would err by 18% and 0.05 eV (44%), so both miss our marks. It was noticed afterwards that one measured descent probably counts from a trap at the step's brink. Counted so, r²SCAN+rVV10's median error falls to 0.10 eV (85%), which still misses. Real steps have kinks, at which descent can be easier. On flat faces, mostly of metals, r²SCAN+rVV10's barriers have a median error of 26% against 87 measurements, which misses our mark of 20%.", "Against 26 measured adsorption energies of metal atoms, nearly all on metals, r²SCAN+rVV10's median error is 26% (0.53 eV; always guessing the measured median gives 15%), and it binds too strongly in 21. That misses our mark of 10%.", "A harder search from other starts, begun on another potential, was made for 7 random cases of this sort (1 slower one had not ended, and may do worse). It changed none of 27 barriers by over 0.03 eV, and 1 more had a value in only one of the searches. Rearranged structures are only met by chance, and it met one over 0.1 eV below the usual search's lowest in none of those cases.", "In 4 random cases at steps, one more layer with a finer k-mesh and more vacuum changed barriers by a mean of 0.02 eV (4% of their mean size) and at most 0.05 eV, and adsorption energies by a mean of 0.01 eV (1% or less of their mean size) and at most 0.01 eV. It changed one case's Ehrlich–Schwoebel barriers by more, from +0.09 to -0.06 eV by a hop, and from -0.07 to -0.16 by exchange. Wider terraces weren't tried. "], "meanings": "An adsorption energy is from the clean slab and the free atom, and is negative where the atom binds. The terrace's hop runs along the step, between the first and second rows behind the edge's own. A barrier for descending counts from the lowest site at the brink, or from the terrace's if the brink has none. An Ehrlich–Schwoebel barrier is the descent's saddle less that of the terrace's hop. In an exchange the adatom takes the place of an atom of the edge, and pushes it out to the step's foot. Exchange on the terrace and along the foot isn't covered, though on some (100) faces it is the terrace's easier move.", "doubts": ["Some of these results are doubtful; see the notes after them."], "energies_eV": {"barrier for hopping on the terrace": {"PBEsol": 0.414, "r²SCAN+rVV10": 0.172, "RPBE": 0.208}, "barrier for hopping along the step's foot": {"PBEsol": 0.71, "r²SCAN+rVV10": 0.495, "RPBE": 0.52}, "barrier for descending by a hop": {"PBEsol": 0.65, "r²SCAN+rVV10": 0.459, "RPBE": 0.425}, "Ehrlich–Schwoebel barrier, by a hop": {"r²SCAN+rVV10": 0.473, "RPBE": 0.399}, "barrier for descending by exchange": {"PBEsol": 0.451, "r²SCAN+rVV10": 0.695, "RPBE": 0.47}, "Ehrlich–Schwoebel barrier, by exchange": {"r²SCAN+rVV10": 0.709, "RPBE": 0.444}, "energy at the step's foot, from the terrace": {"r²SCAN+rVV10": -0.951, "RPBE": -0.877}, "adsorption energy at the step's foot": {"PBEsol": -4.607, "r²SCAN+rVV10": -4.039, "RPBE": -3.554}}, "agreement_between_methods": ["The barrier for hopping along the step's foot spans 0.215 eV among these 3 methods, or 37% of their mean size.", "The adsorption energy at the step's foot spans 1.053 eV among these 3 methods, or 26% of their mean size.", "Of descent by a hop and descent by exchange, descent by a hop is lower in r²SCAN+rVV10 and RPBE, while descent by exchange is lower in PBEsol.", "They agree on the sign of each energy that more than one of them gives."], "rates_per_second": {"about": "At 25, 100, 250 and 400 °C, for crossing one copy of that saddle from the site that its barrier counts from, by transition-state theory with no tunnelling or recrossing. Every method takes PBEsol's prefactors, which treat the adatom alone, on a held slab, as a quantum harmonic oscillator. The prefactors haven't been checked against measurements, and an error of 0.1 eV in a barrier changes a rate 49-fold at 25 °C and 5.6-fold at 400 °C.", "hopping on the terrace": {"prefactor": "1.1e13, 1.1e13, 1.1e13, 1.0e13 (from vibrations of 4.3, 4.3 and 5.9 THz at the site, and 2.4 and 4.4 THz across the saddle)", "note": "The barrier is under 3 kT from 400 °C in r²SCAN+rVV10. The motion is then no longer by separate hops, and the rate is only a scale.", "PBEsol": "1.1e6, 2.7e7, 1.1e9, 8.3e9", "r²SCAN+rVV10": "1.4e10, 5.1e10, 2.3e11, 5.4e11", "RPBE": "3.3e9, 1.7e10, 1.0e11, 2.9e11", "fastest_over_slowest": "1.2e4, 1.9e3, 2.1e2, 65"}, "hopping along the step's foot": {"prefactor": "5.2e12, 5.2e12, 5.2e12, 5.2e12 (from vibrations of 3.9, 4.2 and 5.2 THz at the site, and 3.0 and 5.5 THz across the saddle)", "PBEsol": "5.2e0, 1.3e3, 7.5e5, 2.5e7", "r²SCAN+rVV10": "2.3e4, 1.1e6, 8.8e7, 1.0e9", "RPBE": "8.5e3, 4.9e5, 5.1e7, 6.6e8", "fastest_over_slowest": "4.3e3, 8.0e2, 1.2e2, 41"}, "descending by a hop": {"prefactor": "1.1e13, 1.1e13, 1.0e13, 1.0e13 (from vibrations of 4.2, 4.5 and 6.0 THz at the site, and 2.5 and 4.4 THz across the saddle)", "PBEsol": "1.1e2, 1.8e4, 5.7e6, 1.4e8", "r²SCAN+rVV10": "1.9e5, 6.7e6, 3.9e8, 3.8e9", "RPBE": "7.1e5, 1.9e7, 8.4e8, 6.8e9", "fastest_over_slowest": "6.4e3, 1.1e3, 1.5e2, 48"}, "descending by exchange": {"prefactor": "1.1e13, 1.1e13, 1.1e13, 1.0e13 (assumed to be that for hopping on the terrace, so these rates may be tenfold off or more)", "PBEsol": "2.6e5, 8.7e6, 4.8e8, 4.4e9", "r²SCAN+rVV10": "1.9e1, 4.4e3, 2.1e6, 6.6e7", "RPBE": "1.2e5, 4.8e6, 3.1e8, 3.2e9", "fastest_over_slowest": "1.3e4, 2.0e3, 2.2e2, 67"}}, "sites_and_saddles_in_PBEsol": {"terrace site": {"nearest_neighbours_A": "3 Ru at 2.24", "distance_beyond_the_edge's_row_A": -2.97, "height_over_the_edge's_row_A": 1.61, "most_displaced_atom_of_the_slab": "Ru, by 0.12 Å", "adatom's_Bader_charge_e": 0.52, "adatom's_Hirshfeld_moment_muB": 0.75, "cell's_moment_muB": 0.57, "change_in_the_work_function_eV": -0.33, "atoms_around_the_adatom_A": "Cr 0.00 0.00 0.00; Ru 1.43 1.13 -1.30; Ru -1.43 1.13 -1.30; Ru 0.00 -1.27 -1.84; Ru 0.00 3.32 -0.92; Ru 2.71 -1.20 -1.87; Ru -2.71 -1.20 -1.87; Ru 0.00 0.79 -3.57"}, "saddle on the terrace": {"energy_over_the_terrace_site_eV": 0.414, "nearest_neighbours_A": "1 Ru at 2.43, 1 Ru at 2.44, 1 Ru at 2.62", "distance_beyond_the_edge's_row_A": -3.64, "height_over_the_edge's_row_A": 1.97, "most_displaced_atom_of_the_slab": "Ru, by 0.06 Å", "adatom's_Bader_charge_e": 0.57, "adatom's_Hirshfeld_moment_muB": 3.62, "cell's_moment_muB": 3.41, "change_in_the_work_function_eV": -0.39, "adatom's_rough_share_of_the_motion_along_the_path": 0.97, "atoms_around_the_adatom_A": "Cr 0.00 0.00 0.00; Ru -0.20 1.88 -1.54; Ru 1.19 -0.51 -2.06; Ru -1.55 -0.49 -2.06; Ru 2.51 1.83 -1.56; Ru -0.18 -2.73 -2.58; Ru -2.88 1.83 -1.57"}, "site at the brink": {"energy_over_the_terrace_site_eV": 0.255, "nearest_neighbours_A": "2 Ru at 2.21, 1 Ru at 2.25", "distance_beyond_the_edge's_row_A": -0.62, "height_over_the_edge's_row_A": 1.54, "most_displaced_atom_of_the_slab": "Ru, by 0.16 Å", "adatom's_Bader_charge_e": 0.49, "adatom's_Hirshfeld_moment_muB": 0.72, "cell's_moment_muB": 0.59, "change_in_the_work_function_eV": -0.29, "atoms_around_the_adatom_A": "Cr 0.00 0.00 0.00; Ru -1.42 1.07 -1.31; Ru 1.43 1.07 -1.31; Ru 0.00 -1.34 -1.81; Ru -2.70 -1.21 -1.82; Ru 2.71 -1.21 -1.82; Ru 0.00 0.75 -3.47"}, "saddle of the descent by a hop": {"energy_over_the_terrace_site_eV": 0.906, "nearest_neighbours_A": "2 Ru at 2.35", "distance_beyond_the_edge's_row_A": 0.82, "height_over_the_edge's_row_A": 1.76, "most_displaced_atom_of_the_slab": "Ru, by 0.04 Å", "adatom's_Bader_charge_e": 0.48, "adatom's_Hirshfeld_moment_muB": 3.62, "cell's_moment_muB": 3.0, "change_in_the_work_function_eV": -0.41, "adatom's_rough_share_of_the_motion_along_the_path": 0.99, "atoms_around_the_adatom_A": "Cr 0.00 0.00 0.00; Ru -1.37 -0.41 -1.87; Ru 1.37 -0.41 -1.87; Ru 0.00 -2.56 -2.35; Ru 0.00 -0.60 -4.02; Ru -1.35 1.70 -3.47; Ru 1.35 1.70 -3.47"}, "saddle of the descent by exchange": {"energy_over_the_terrace_site_eV": 0.706, "nearest_neighbours_A": "1 Ru at 2.10, 1 Ru at 2.28, 1 Ru at 2.50", "distance_beyond_the_edge's_row_A": -0.61, "height_over_the_edge's_row_A": 1.03, "most_displaced_atom_of_the_slab": "Ru, by 1.22 Å, with its neighbours 1 Cr at 2.10, 1 Ru at 2.40, 1 Ru at 2.45 Å", "adatom's_Bader_charge_e": 0.55, "adatom's_Hirshfeld_moment_muB": 1.65, "cell's_moment_muB": 1.26, "change_in_the_work_function_eV": -0.12, "adatom's_rough_share_of_the_motion_along_the_path": 0.45, "atoms_around_the_adatom_A": "Cr 0.00 0.00 0.00; Ru -0.85 1.83 -0.56; Ru 1.13 -1.45 -1.35; Ru -1.61 -1.39 -1.31; Ru 2.40 0.85 -0.82; Ru 1.07 0.64 -2.96; Ru -3.05 0.78 -0.80; Ru -1.58 0.65 -2.89; Ru -0.25 -1.65 -3.50; Ru -0.21 3.00 -2.57; Ru -0.24 -3.65 -1.84"}, "site at the step's foot": {"nearest_neighbours_A": "2 Ru at 2.37, 2 Ru at 2.58, 1 Ru at 2.59", "distance_beyond_the_edge's_row_A": 2.25, "height_over_the_edge's_row_A": -0.14, "most_displaced_atom_of_the_slab": "Ru, by 0.06 Å", "adatom's_Bader_charge_e": 0.62, "adatom's_Hirshfeld_moment_muB": 2.21, "cell's_moment_muB": 1.5, "change_in_the_work_function_eV": -0.1, "atoms_around_the_adatom_A": "Cr 0.00 0.00 0.00; Ru 1.39 -0.13 -1.92; Ru -1.39 -0.13 -1.92; Ru 1.33 -2.18 -0.35; Ru -1.33 -2.18 -0.35; Ru 0.00 2.15 -1.45; Ru 0.00 -2.42 -2.47; Ru 2.70 2.13 -1.50; Ru -2.70 2.13 -1.50; Ru 0.00 1.09 -3.85"}, "saddle along the step's foot": {"energy_over_the_terrace_site_eV": -0.271, "nearest_neighbours_A": "1 Ru at 2.34, 1 Ru at 2.54", "distance_beyond_the_edge's_row_A": 2.59, "height_over_the_edge's_row_A": 0.07, "most_displaced_atom_of_the_slab": "Ru, by 0.09 Å", "adatom's_Bader_charge_e": 0.61, "adatom's_Hirshfeld_moment_muB": 3.5, "cell's_moment_muB": 3.04, "change_in_the_work_function_eV": -0.18, "adatom's_rough_share_of_the_motion_along_the_path": 0.97, "atoms_around_the_adatom_A": "Cr 0.00 0.00 0.00; Ru 0.00 -0.42 -2.30; Ru 0.00 -2.46 -0.64; Ru -1.34 1.83 -1.74; Ru 1.34 1.83 -1.74; Ru 2.68 -0.39 -2.21; Ru -2.68 -0.39 -2.21; Ru 2.68 -2.49 -0.63; Ru -2.68 -2.49 -0.63; Ru 1.35 -2.70 -2.75; Ru -1.35 -2.70 -2.75"}}, "clean_surface": {"work_function_eV": {"PBEsol": 4.84, "r²SCAN+rVV10": 4.81, "RPBE": 4.54}, "largest_Hirshfeld_moment_of_an_atom_muB": {"PBEsol": 0.0, "r²SCAN+rVV10": 1.0, "RPBE": 0.0}}, "free_atom": {"moment_muB": {"PBEsol": 6.0, "r²SCAN+rVV10": 6.0, "RPBE": 6.0}}, "notes_on_the_results": {"doubts": ["For the saddle of the descent by a hop, the program warned in r²SCAN+rVV10 that it couldn't confirm the electronic state as the lowest.", "The methods give the adatom unlike spins at its lowest site, with 2.2 μB in PBEsol, 3.7 μB in r²SCAN+rVV10 and 3.1 μB in RPBE.", "The clean slab is magnetic in r²SCAN+rVV10 (up to 1.00 μB on an atom), but not in PBEsol and RPBE. That magnetism may be an error of the functional, which its values then carry."]}, "run_times": ["r²SCAN+rVV10 relaxation of a bulk metal in the DFT code (2 atoms): 12 s on 8 vCPUs (AMD EPYC).", "r²SCAN+rVV10 relaxation of a clean slab (108 atoms): 6,406 s on 16 vCPUs (AMD EPYC).", "PBEsol relaxation of a bulk metal in the DFT code (2 atoms): 8 s on 8 vCPUs (AMD EPYC).", "PBEsol relaxation of a clean slab, 2 runs (108 atoms): 129 to 625 s each on 16 vCPUs (AMD EPYC).", "search for sites and paths on the learned potential PET-OMat-S v1.0.0 (109 atoms): 301 s on 8 vCPUs (AMD EPYC).", "PBEsol single points that steer the search in the DFT code, 7 runs (109 atoms): 300 to 906 s each on 16 vCPUs (AMD EPYC, AMD EPYC 9755, Intel Xeon, Intel Xeon 6975P-C).", "search for sites and paths on the learned potential PET-OMat-S v1.0.0, corrected to the DFT points so far, 4 runs (109 atoms): 192 to 572 s each on 8 vCPUs (AMD EPYC, Intel Xeon).", "PBEsol points that settle a minimum, and its search for lower states, in the DFT code, 3 runs (109 atoms): 537 to 2,000 s each on 16 vCPUs (AMD EPYC, Intel Xeon).", "PBEsol points that settle a saddle, and its search for lower states, in the DFT code, 5 runs (109 atoms): 621 to 4,659 s each on 16 vCPUs (AMD EPYC, Intel Xeon).", "PBEsol single point of a clean slab, with the search for lower states, in the DFT code (108 atoms): 435 s on 16 vCPUs (AMD EPYC).", "PBEsol states of a free atom in the DFT code (1 atoms): 10 s on 8 vCPUs (AMD EPYC).", "PBEsol single points for the adatom's vibrations in the DFT code, 6 runs (109 atoms): 1,271 to 2,337 s each on 16 vCPUs (AMD EPYC 9755).", "single point of the clean slab, with no result as it ran out of memory: 6,578 s on 16 vCPUs (Intel Xeon).", "r²SCAN+rVV10 single point of a clean slab, with the search for lower states, in the DFT code (108 atoms): 8,315 s on 32 vCPUs (AMD EPYC 9755).", "r²SCAN+rVV10 states of a free atom in the DFT code (1 atoms): 31 s on 8 vCPUs (AMD EPYC).", "r²SCAN+rVV10 points that settle a minimum, and its search for lower states, in the DFT code, 3 runs (109 atoms): 2,273 to 7,125 s each on 32 vCPUs (AMD EPYC).", "r²SCAN+rVV10 points that settle a saddle, and its search for lower states, in the DFT code, 4 runs (109 atoms): 8,291 to 16,149 s each on 32 vCPUs (AMD EPYC, Intel Xeon).", "RPBE relaxation of a bulk metal in the DFT code (2 atoms): 8 s on 8 vCPUs (AMD EPYC).", "RPBE relaxation of a clean slab, 2 runs (108 atoms): 229 to 538 s each on 16 vCPUs (AMD EPYC).", "RPBE single point of a clean slab, with the search for lower states, in the DFT code (108 atoms): 675 s on 16 vCPUs (AMD EPYC).", "RPBE states of a free atom in the DFT code (1 atoms): 10 s on 8 vCPUs (AMD EPYC).", "RPBE points that settle a minimum, and its search for lower states, in the DFT code, 3 runs (109 atoms): 1,197 to 3,612 s each on 16 vCPUs (Intel Xeon).", "RPBE points that settle a saddle, and its search for lower states, in the DFT code, 4 runs (109 atoms): 1,170 to 4,087 s each on 16 vCPUs (AMD EPYC, Intel Xeon)."]}